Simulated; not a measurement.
{"formula": "RhPd2Sn4", "space_group": "C2/m", "property": "relaxed structure and formation energy", "method": {"name": "r²SCAN", "program": "dft", "known_error": "On alloys and other crystals with few anions or none in our tests, it missed measured formation enthalpies by 0.05 eV per atom and volumes by 1.5% on average. Its competing phases and elements may have used any of our builds. Put on one zero, their energies agreed within 0.13 meV per atom in nine of ten, but about one magnetic run in fifty ended in another state."}, "notes": ["A learned potential took the relaxation's first steps, and DFT finished it. No distortion of lower symmetry was looked for, except any that an order of spins or orbitals brings, so the crystal may be unstable against one.", "The values with spin–orbit coupling rest on a further run, with no atom moved. All the others leave it out.", "The hull is built from a list of measured and predicted phases of these elements, in the same method. Most of those were relaxed by a learned potential and then loosely by DFT, which in a few left the potential's cell as it was.", "In our tests the cohesive energies of 22 transition metals missed by 0.4 eV per atom on average, and a compound carries its elements' errors in proportion.", "The states at the Fermi level are averaged over about 0.1 eV.", "A label such as Sn1 counts that element's sites, in the structure's order.", "The formation energy is relative to fcc Rh, fcc Pd (ferromagnetic in r²SCAN, unlike the real metal; the moments lower that metal by about 10 meV per Pd atom) and grey Sn.", "Our list of phases has no other structure of this formula, so none was compared.", "r²SCAN puts grey tin, the reference for Sn, about 0.1 eV per atom too far below white tin, the metal (against the real difference in Mehl et al., arXiv:2010.07168). So a metal's formation energy can be about 0.1 eV too high for each Sn atom, as our fit to measured intermetallics also finds, with a wide scatter. That changes its energy above the hull only where elemental Sn is a competing phase."], "structure": {"cell": {"a": 13.35, "b": 3.624, "c": 6.675, "beta": 116.48}, "sites": [["Rh", "2a", 0, 0, 0], ["Pd", "4i", 0.2524, 0, 0.299], ["Sn", "4i", 0.0941, 0, 0.4465], ["Sn", "4i", 0.3641, 0, 0.0409]], "relaxed_in": "r²SCAN", "before_relaxation": {"source": "a calculated one from the Alexandria database", "space_group": "C2/m", "cell": {"a": 13.579, "b": 3.526, "c": 6.802, "beta": 116.07}, "sites": [["Rh", "2a", 0, 0, 0], ["Pd", "4i", 0.2521, 0, 0.3041], ["Sn", "4i", 0.0913, 0, 0.44], ["Sn", "4i", 0.3621, 0, 0.0461]]}}, "values": {"formation_energy_eV_per_atom": -0.395, "energy_above_hull_meV_per_atom": 67, "cohesive_energy_eV_per_atom": 4.21, "band_gap_eV": 0.0, "states_at_fermi_level_per_eV_per_atom": 0.33, "unenhanced_sommerfeld_coefficient_mJ_per_K2_per_mol_of_atoms": 0.79, "density_g_per_cm3": 9.08, "volume_Å3_per_atom": 20.65, "magnetic_order": "none", "formation_energy_with_spin_orbit_eV_per_atom": -0.39, "band_gap_with_spin_orbit_eV": 0.0, "states_at_fermi_level_with_spin_orbit_per_eV_per_atom": 0.33, "dimensions_of_bonding": 3, "is_polar": false, "nearest_neighbours_Å": {"Rh–Sn": 2.66, "Pd–Sn": 2.7}, "neighbours": {"Rh": "6 Sn (4 at 2.66 and 2 at 2.67 Å) and 2 Pd at 3.06 Å", "Pd": "6 Sn (3 at 2.70, 1 at 2.74 and 2 at 2.78 Å), 1 Rh at 3.06 Å and 2 Pd at 3.26 Å", "Sn1": "1 Rh at 2.67 Å, 3 Pd at 2.70 Å and 1 Sn at 2.90 Å", "Sn2": "2 Rh at 2.66 Å, 3 Pd (1 at 2.74 and 2 at 2.78 Å) and 2 Sn at 3.37 Å"}, "shortest_distances_of_other_pairs_Å": {"Rh–Rh": 3.62}, "lowest_mixture_of_other_formulas": [{"formula": "PdSn", "space_group": "Pnma", "share_of_atoms": 0.571, "formation_energy_eV_per_atom": -0.503, "structure_is_from": "the Materials Project"}, {"formula": "RhSn2", "space_group": "Fm-3m", "share_of_atoms": 0.429, "formation_energy_eV_per_atom": -0.407, "structure_is_by_analogy": true}], "energy_above_that_mixture_meV_per_atom": 67}, "notes_on_the_results": {"notes": ["No lower state came from starting with parallel or opposed spins."]}, "run_times": {"relaxation_and_ground_state": ["The learned potential PET-MAD, first guess at the structure, which DFT may not use (7 atoms): 10 s on 4 vCPUs (AMD EPYC).", "r²SCAN single point, 7 runs (7 atoms): from 13 s (72 k-points, spin-polarised) to 21 s (240 k-points, spin-polarised, light settings) on 4 vCPUs (Intel Xeon), summing to 1.9 min.", "r²SCAN single point, 5 runs: from 7 s (14 atoms, 135 k-points, spin-polarised, light settings) to 31 s (14 atoms, 144 k-points, spin-polarised, light settings) on 16 vCPUs, summing to 92 s.", "r²SCAN relaxation, 2 runs (7 atoms): 11 s (288 k-points, 7 steps) and 25 s (648 k-points, 5 steps) on 16 vCPUs.", "r²SCAN single point with band energies (7 atoms, 324 k-points, bands at 414 k-points): 13 s on 16 vCPUs (Intel Xeon).", "r²SCAN single point with density of states (7 atoms, 135 k-points, 1,080-point k-mesh for the density of states): 9 s on 16 vCPUs (Intel Xeon).", "r²SCAN+SOC single point with density of states (7 atoms, 135 k-points, 1,080-point k-mesh for the density of states): 35 s on 16 vCPUs (Intel Xeon).", "Together these used 58 vCPU-minutes."]}}